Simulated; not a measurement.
{"formula": "Mg2SiO4", "space_group": "Pnma", "property": "Seebeck coefficient against doping and temperature", "of": {"carriers": "holes"}, "method": {"name": "Boltzmann equation at a constant relaxation time, on r²SCAN's bands with spin–orbit coupling", "program": "Our DFT code and BoltzTraP2 26.3.1", "known_error": "In our only tests with gaps over 1 eV in r²SCAN, on three oxides and TiCoSb, whose gaps reach 2.2 eV, it fell short of all 14 measured coefficients, typically by a third. Our checks add no k-points between the lines that a note describes, so a value can occasionally be off by several times what they show, above all where many bands cross near an edge, as in a supercell."}, "notes": ["Each mass is that of one parabolic band with as many holes and the same conductivity or Seebeck coefficient.", "The values without an axis are for grains of all orientations side by side.", "While one sign of carrier conducts, the coefficient depends on how the relaxation time changes with energy, and not on its length. The second set of values has scattering in proportion to the density of states, which in doped crystals missed measurements by more, nearly always falling short, and sometimes had the wrong sign.", "The highest power factor is sought among the dopings of 10¹⁷ to 10²¹ per cm³ that give the coefficient the carriers' own sign, and leave the Fermi level within 0.5 eV of the gap.", "Doping only moves the Fermi level in the static crystal's bands, which is crude at 10²¹ per cm³. Phonon drag and polarons are left out, and whether the crystal can be so doped or so heated isn't calculated.", "The remaining notes are on the crystal's structure and ground state.", "The gap in r²SCAN is typically 20 to 30% too narrow, by our tests."], "caution": "The crystal's structure or ground state is in some doubt; see the notes after the results.", "structure": {"cell": {"a": 10.184, "b": 5.974, "c": 4.752}, "sites": [["Mg", "4a", 0, 0, 0], ["Mg", "4c", 0.2232, 0.25, 0.4913], ["Si", "4c", 0.4062, 0.25, 0.9259], ["O", "4c", 0.0535, 0.25, 0.7221], ["O", "4c", 0.4085, 0.25, 0.2659], ["O", "8d", 0.163, 0.5326, 0.2764]], "relaxed_in": "r²SCAN", "starting_structure": "a measured one from the Crystallography Open Database"}, "values": {"net_doping_per_cm3": [1e+18, 1e+19, 1e+20, 1e+21], "seebeck_coefficient_microvolt_per_K": {"300 K": [614, 416, 225, 77], "600 K": [707, 509, 313, 134], "900 K": [760, 562, 364, 175]}, "seebeck_coefficient_with_scattering_by_density_of_states_microvolt_per_K": {"300 K": [560, 363, 173, 27], "600 K": [644, 446, 250, 70], "900 K": [697, 499, 301, 111]}, "seebeck_coefficient_by_axis_microvolt_per_K": {"a": {"300 K": [615, 417, 226, 77], "600 K": [704, 506, 309, 127], "900 K": [750, 552, 354, 162]}, "b": {"300 K": [615, 418, 226, 81], "600 K": [715, 516, 321, 145], "900 K": [770, 571, 374, 186]}, "c": {"300 K": [609, 411, 219, 66], "600 K": [696, 498, 302, 123], "900 K": [762, 564, 367, 184]}}, "conductivity_over_relaxation_time_1e18_per_ohm_m_s": {"300 K": [0.011, 0.11, 1.1, 9.3], "600 K": [0.0091, 0.091, 0.89, 7.4], "900 K": [0.0066, 0.066, 0.65, 5.6]}, "conductivity_over_relaxation_time_by_axis_1e18_per_ohm_m_s": {"a": {"300 K": [0.017, 0.17, 1.6, 13], "600 K": [0.013, 0.13, 1.3, 11], "900 K": [0.0092, 0.092, 0.9, 7.6]}, "b": {"300 K": [0.013, 0.13, 1.3, 11], "600 K": [0.011, 0.11, 1.1, 9.2], "900 K": [0.0082, 0.082, 0.81, 7.1]}, "c": {"300 K": [0.0046, 0.046, 0.45, 3.4], "600 K": [0.0034, 0.034, 0.33, 2.6], "900 K": [0.0024, 0.024, 0.23, 2.0]}}, "fermi_level_below_the_valence_band_top_eV": {"300 K": [-0.12, -0.06, 0.01, 0.12], "600 K": [-0.3, -0.18, -0.06, 0.09], "900 K": [-0.52, -0.34, -0.16, 0.04]}, "conductivity_mass_in_electron_masses": {"300 K": [2.5, 2.5, 2.5, 3.0], "600 K": [3.1, 3.1, 3.2, 3.8], "900 K": [4.3, 4.3, 4.3, 5.1]}, "seebeck_mass_in_electron_masses": {"300 K": [2.5, 2.6, 2.6, 2.7], "600 K": [2.6, 2.6, 2.6, 2.6], "900 K": [2.6, 2.6, 2.6, 2.6]}, "highest_power_factor_over_relaxation_time_1e10_W_per_m_K2_s": {"300 K": 6.7, "600 K": 14, "900 K": 17}, "doping_at_that_power_factor_per_cm3": {"300 K": 3e+20, "600 K": 6e+20, "900 K": 9e+20}, "seebeck_coefficient_at_that_power_factor_microvolt_per_K": {"300 K": 141, "600 K": 167, "900 K": 184}, "gap_of_these_bands_eV": 5.66}, "ground_state": {"method": "r²SCAN", "program": "our DFT code", "energy_above_hull_meV_per_atom": 0, "magnetic_order": "none"}, "notes_on_the_results": {"notes": ["The bands have a gap of 5.66 eV, against a gap of 5.66 eV without spin–orbit coupling.", "Within 0.3 eV of their top, the valence bands have maxima at Γ (one valley) and at the zone-boundary point k = (0.5, 0, 0.5) (one valley, 0.21 eV lower). Here k is in the reciprocal axes of the conventional cell. Valleys with a barrier of under 15 meV between them count as one. Where two bands cross, the interpolation can make the crossing look like a valley.", "The sums count the calculated bands' states within 1.2 eV of the band edges, with BoltzTraP2's limit on the Fermi function's argument (fd._FD_XMAX) set to 60. For the second set, our script finds the mean squared velocity at each energy in bins of 0.005 meV, on up to eight randomly shifted k-meshes.", "BoltzTraP2 interpolated the bands from 432 k-points that symmetry leaves distinct, and misses further points near the edges by about 1 meV. The crystal's lattice planes lie up to 10.2 Å apart, so each k-point near a band edge was put on a line of 16 across the zone, at right angles to those planes. As a check, the sums were repeated with lines of half as many, and with a Fourier series that is smoother from one line to the next, each time with other random shifts. That changes the given tables of Seebeck coefficients and conductivities by 5% or less, with a coefficient's size taken as at least 86 μV/K and at most 500.", "The remaining notes are on the crystal's structure and ground state.", "Only estimates put some other structures of this formula higher, so one may still be lower. They rest partly on a stored DFT result in ABINIT's r²SCAN, shifted by a fit to the scale of our DFT code's r²SCAN, and partly on structures that a learned potential relaxed, and DFT didn't."]}, "run_times": {"this_property": ["Our DFT code, r²SCAN+SOC single point with band energies, 5 runs (28 atoms, 36 k-points): from 17 s (bands at 27 k-points) to 2.5 min (bands at 170 k-points) on 16 vCPUs, summing to 5.0 min.", "BoltzTraP2, band interpolation and Boltzmann transport, 3 runs (28 atoms, 18 bands): from 24 s (234 irreducible k-points) to 29 s (432 irreducible k-points) on 4 vCPUs (AMD EPYC), summing to 81 s.", "BoltzTraP2, band interpolation and search for valleys (28 atoms, 18 bands, 97 irreducible k-points): 3 s on 4 vCPUs (AMD EPYC).", "Together these used 86 vCPU-minutes."]}}